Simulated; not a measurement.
{"formula": "La2ZnPdO6", "space_group": "P2_1/c", "property": "point defect", "of": {"defect": "Zr on La's site"}, "method": {"name": "r²SCAN supercell at one k-point, searched from several starting structures in PBEsol, relaxed in VASP, given its energies by single points in our DFT code, corrected for its size, and set against HSE06's band edges", "program": "VASP 6.6.1 for the supercells' structures, with our DFT code for their energies, our DFT code for the band edges and the permittivity, and pydefect 0.10.1 for the correction", "known_error": "Twenty donors' levels were 0.15 eV from measured ones on average, but the seven deeper than 0.1 eV were 0.4 off and the worst 1.4; formation energies were 0.5 eV off for Schottky and Frenkel pairs, nearly all in halides, and a like calculation of neutral oxygen vacancies was 0.8 eV off. All those tests but the oxygen vacancies' had VASP's energies for the supercells, and not our DFT code's. The cells weren't relaxed again in our DFT code, which would usually change the energies only slightly."}, "notes": ["Charges from +1 to −1 were calculated, in a supercell of 80 atoms whose images lie 11.2 Å apart. There, at one mean-value k-point, away from Γ, VASP relaxed ten defect structures with PBEsol, and then, with r²SCAN, the best at each charge that the defect held. A relaxation stops, often at its first step in the second functional, once it is predicted to gain under 4 meV more in the first or 8 meV in the second, and that gain is counted. One that runs out of steps may have up to 50 meV left. The size correction (after Kumagai and Oba) uses a static permittivity of 22 to 23 by axis.", "Only the nearest neighbours are listed, so longer bonds may be left out. In such a compound of Pd, HSE06's gap may be too wide as well as too narrow, and the levels' depths err with it. The edges' error also passes into the formation energies of charged states, and of those with a shallow or localised carrier.", "The remaining notes are on the crystal's structure and ground state.", "The gap of an oxide of Zn, Cd, In or tetravalent Sn in r²SCAN is often half the real one."], "caution": "Some of these results are doubtful; see the notes after them.", "values": {"host_band_gap_eV": 2.94, "stable_charges": [1, 0], "further_charges_may_be_stable": true, "transition_levels": [{"charges": "+1/0", "above_valence_band_eV": null, "below_conduction_band_eV": null}], "formation_energy_with_fermi_level_at_valence_band_top_eV": {"+1": 0.23, "0": null}, "formation_energy_with_fermi_level_in_mid_gap_eV": 1.7, "growth_for_these_energies": {"chemical_potentials_from_elements_at_0_K_eV": {"Zr": -9.8, "La": -7.79}, "in_equilibrium_with": ["solid ZnO from the Materials Project", "solid La₂Pd₂O₅ from the Materials Project", "solid La₂O₃ from the Materials Project", "solid La₂Zr₂O₇ from the Materials Project"]}, "unpaired_electrons": {"+1": 0, "0": 1}}, "structure": {"cell": {"a": 5.583, "b": 5.652, "c": 9.673, "beta": 125.22}, "sites": [["La", "4e", 0.2594, 0.0451, 0.7496], ["Zn", "2a", 0, 0, 0], ["Pd", "2d", 0.5, 0, 0.5], ["O", "4e", 0.169, 0.0186, 0.253], ["O", "4e", 0.2573, 0.7064, 0.0448], ["O", "4e", 0.3409, 0.213, 0.0456]], "relaxed_in": "r²SCAN", "starting_structure": "a calculated one from the Alexandria database"}, "ground_state": {"method": "r²SCAN", "program": "our DFT code", "energy_above_hull_meV_per_atom": 0, "magnetic_order": "none"}, "notes_on_the_results": {"notes": ["Aligned by the mean electrostatic potential, HSE06's valence-band top lies 0.97 eV below r²SCAN's, and its conduction-band bottom 0.30 eV above r²SCAN's, whose gap is 1.67 eV with the supercell's settings. Unless it is said below, a deep level stays put while those edges move, so its depth changes by that edge's shift.", "The formation energies and levels are from single points in our DFT code with r²SCAN, at the same k-point, on the structures that VASP relaxed: the perfect cell's and the defect's at a charge of +1, and also as the trapped electron distorts it. The elements' energies are our DFT code's too, as the chemical potentials are. The structures, the spins, the orbitals that decide which states count and the relaxation that follows a capture are VASP's. So are r²SCAN's own gap and band edges above.", "It isn't known whether the defect can turn negative.", "At a charge of +1, it has 8 O at 2.14 to 2.87 Å, where La had 8 O at 2.40 to 2.79 Å. At a charge of 0 the defect has the localised electron. 45% of its orbital is on one Pd, with 25% in all on two O nearby. The Pd's 6 bonds to O, of 2.00 to 2.06 Å, lengthen by between 0.00 and 0.20 Å.", "By these energies the crystal can't form from O₂ at 1000 K and 1 bar (−1.10 eV for O), so the growth that needs the least of that gas is taken, whether or not it is the best.", "The following capture's numbers are only for information, and aren't settled, since the energy of one of its two charges isn't. At a charge of 0 the defect can capture a hole from the valence-band top, which frees 2.35 eV. The atoms then move, by 2.3 amu^½ Å in mass-weighted distance, and give 0.72 eV to phonons, so the emission peaks at 1.63 eV. Of that relaxation, 0.19 eV is the correction for the cell's size, mostly for the ions' polarisation beyond it. The motion and its forces are only those within the cell. By the forces that set off that motion, the phonons' mean energy is 49 meV, and so the Huang–Rhys factor is 15. That makes the band 0.44 eV wide at half its height in the cold, and 0.52 eV at 300 K. The two states' parabolas cross 0.91 eV up, which is the classical barrier to capture without light. Any error in HSE06's gap passes into these energies.", "Where Zr has a partly filled d or f shell, its levels are less sure, since r²SCAN misplaces such a shell. At a charge of −1 the extra electrons spread widely from each of the search's usual starting structures that settled in PBEsol, whose conduction band lies too low. So four distorted starting structures were relaxed again at a k-point where that band lies 0.17 eV higher. The lowest structure that kept those electrons localised gave no such state back at the usual k-point, with its atoms held. A DX centre isn't ruled out.", "At a charge of 0 the electron is loosely trapped. In our tests such ones came out up to 1.1 eV deeper than in HSE06, so that charge's energy and levels aren't settled.", "These numbers aren't settled, and are only for information. With the Fermi level at the valence-band top, the formation energy came out at 2.58 eV at a charge of 0. A localised carrier's energy is from an orbital of the distorted cell without it, and moves with its band edge from r²SCAN to HSE06. Counted from the valence-band top, the runs put the level (+1/0) at 2.35 eV."]}, "run_times": {"this_property": ["Our DFT code, r²SCAN single point (20 atoms, 36 k-points): 16 s on 4 vCPUs (Intel Xeon).", "Our DFT code, HSE06 single point (20 atoms, 32 k-points): 1.9 min on 16 vCPUs (Intel Xeon).", "Our DFT code, r²SCAN single point with band energies (20 atoms, 72 k-points, bands at 4 k-points): 24 s on 4 vCPUs (Intel Xeon).", "Our DFT code, r²SCAN DFPT Γ-point phonons, permittivity and Born charges with their ground state (20 atoms, 75 k-points, further k-points of its own for the field's response): 82 s on 16 vCPUs (Intel Xeon).", "pydefect, finite-size charge corrections, 19 runs: 1 to 3 s each on 4 vCPUs (AMD EPYC), summing to 39 s.", "Our DFT code, r²SCAN single point, 3 runs (80 atoms, 1 k-point): from 20 s (charged cell) to 57 s on 4 vCPUs (Intel Xeon), summing to 1.7 min.", "Our DFT code, r²SCAN single point with band energies (20 atoms, 72 k-points, bands at 14 k-points): 36 s on 4 vCPUs (Intel Xeon).", "Its runs, timed or not, include those on the perfect crystal, and any on an element, but not those behind its hull of competing phases."]}}